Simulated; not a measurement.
{"what": "Decomposition of HCN in the gas", "formula": "CHN", "about": "The first step by which one uncharged molecule falls into two, in the gas, which competes with atomic layer deposition. Routes of several steps, chains of radicals, reactions between molecules and those on surfaces weren't searched, and any of them can be far faster. The molecule is a precursor, a co-reactant or a possible by-product of a cycle that deposits a conductor, and may never have been made. Formulas show which atoms are joined, and no multiple bonds.", "method": {"program": "The DFT code, in Gaussian basis sets, with all electrons and scalar relativity (X2C), but for the values that are marked as in plane waves.", "search": "The learned potential OrbMol-v2 searched each species' shapes, conformers and spins. It also ranked the breaking of every bond outside a ring, and the usual eliminations, in which an atom or group moves through a ring of up to six to another that then leaves. It sought the saddles of up to six with low products. DFT followed the loss of each ligand from a metal, and what the potential found likeliest of the rest. Retro-ene steps, those that break two bonds of a ring, and most within one alkyl group weren't searched.", "structures": "The lowest few forms of each low spin, and the saddles, were relaxed in PBE0-D3(BJ), which also gave the harmonic vibrations. That used x2c-TZVPPall on C and H, and the energies' basis on other atoms.", "energies": "Single points on those structures, each with a search for lower electronic states, in x2c-TZVPPall (quadruple zeta from K on) with added diffuse functions, and with no counterpoise correction. Open shells are unrestricted, and so is a singlet where that lowers it. Each species has the spin that is lowest in ωB97M-V, which is the main method, and a saddle has the molecule's. ωB97M(2) is a double hybrid, which can fail badly for a partly filled d shell.", "CCSD(T)": "On restricted Hartree–Fock orbitals, in x2c-TZVPPall, plus MP2's change on going to x2c-QZVPPall with added diffuse functions. Hf to Hg instead have cc-pwCVTZ-PP and cc-pwCVQZ-PP, with core potentials. The valence is correlated, with any shells just under it. It isn't extrapolated to a complete basis.", "plane_waves": "Four functionals that are used on metals' surfaces are shown for comparison, and enter no rate. They are PAW single points on the same structures and spins, with 10 Å or more between periodic images, and cutoffs centred on 510 or 570 eV. RPBE has no dispersion, and optB88-vdW is close kin to rev-vdW-DF2, so their agreement shows little.", "thermal_terms": "An ideal gas of rigid rotors with unscaled harmonic vibrations, in one conformer. The entropy of modes under about 100 cm⁻¹ is damped by Grimme's formula. All the methods share these terms, and the spin–orbit shift.", "charges_and_bond_orders": "Intrinsic charges come from the DFT code's own form of intrinsic atomic orbitals, and bond orders are Wiberg–Mayer indices in similar orbitals.", "rates": "A channel with a saddle has transition-state theory's rate, with no tunnelling. One without is a rough ceiling, as no path was calculated: the equilibrium constant, times the rate at which its products would rejoin at every collision of hard spheres 5 Å across. That ceiling and kT/h cap every channel. A barrier to rejoining, a change of spin or the need to line up can make the real rate lower by powers of ten. Each is then slowed to 100 Pa of N2 by Lindemann and Hinshelwood's formula, with strong collisions and harmonic states. They're forward rates alone, and an error of 10 kJ/mol changes one 8-fold at 300 °C. The shared entropies' error can be tenfold too, and isn't in the spread."}, "check_against_measurements": "On 36 measured main-group bond enthalpies (nearly all to H, halogens or alkyls, and none of them to Ga or In), ωB97M-V is off by a mean of 10 kJ/mol (3.1%), and passes the marks that were set beforehand. Against 5 measured rates of silanes' and aluminium alkyls' eliminations at high pressure, the rates were off by a mean factor of 18.1 in ωB97M-V, 19.8 in PBE0-D3(BJ) and 86.0 in r²SCAN-D4. As free-energy barriers, in ωB97M-V, 8 differences between them of over 0.2 eV (0.68 on average) were 29% off, and 100% had the right sign. So ωB97M-V missed our pass mark (tenfold, with differences under 50% off and 85% right in sign). No transition metal's rate was checked, nor the slowing at low pressure.", "searched": {"starts_of_the_molecule": 8, "channels_ranked_by_the_learned_potential": 2, "saddles_sought": 0, "saddles_that_it_found": 0}, "doubts": ["Some of these results are doubtful; see the notes after them."], "channels": [{"reaction": "HCN → CN + H", "how": "a covalent bond breaks", "products_less_the_molecule": {"enthalpy_at_298_K_kJ_per_mol": {"ωB97M-V": 552.4, "PBE0-D3(BJ)": 530.7, "r²SCAN-D4": 519.9, "ωB97M(2)": 538.5, "CCSD(T)": 526.6}, "agreement": "They agree on its sign, and span 32 kJ/mol, or 6% of ωB97M-V's.", "the_same_in_plane_waves": {"rev-vdW-DF2": 526.4, "r²SCAN+rVV10": 519.9, "optB88-vdW": 522.9, "RPBE": 503.2}, "PBE0-D3(BJ)_entropy_at_298_K_and_1_bar_J_per_mol_K": 116}, "ceiling_on_the_forward_rate_at_300_°C": {"log10_per_s_in_100_Pa_of_N2": {"ωB97M-V": -39.7, "PBE0-D3(BJ)": -37.8, "r²SCAN-D4": -36.9, "ωB97M(2)": -38.5, "CCSD(T)": -37.4}, "in_ωB97M-V": {"at_high_pressure": {"log10_per_s": -33.6, "Arrhenius_energy_kJ_per_mol": 553, "log10_of_the_prefactor_per_s": 16.8}, "log10_of_the_share_of_10_Pa_of_this_reactant_that_this_step_alone_would_split_at_equilibrium": -20.1}}}], "these_channels_together": {"conditions": "10 Pa of the vapour in 100 Pa of N2. In ωB97M-V at 300 °C the fastest is HCN → CN + H, which has only a ceiling. It's for single molecules, with no oligomer counted.", "fastest_of_them_at_300_°C": "the same in every method", "log10_of_the_ceiling_on_the_forward_rate_per_s": {"100 °C": {"ωB97M-V": -66.4, "PBE0-D3(BJ)": -63.5, "r²SCAN-D4": -62.0, "ωB97M(2)": -64.5, "CCSD(T)": -62.9}, "200 °C": {"ωB97M-V": -50.3, "PBE0-D3(BJ)": -47.9, "r²SCAN-D4": -46.8, "ωB97M(2)": -48.8, "CCSD(T)": -47.5}, "300 °C": {"ωB97M-V": -39.7, "PBE0-D3(BJ)": -37.8, "r²SCAN-D4": -36.9, "ωB97M(2)": -38.5, "CCSD(T)": -37.4}, "400 °C": {"ωB97M-V": -32.4, "PBE0-D3(BJ)": -30.7, "r²SCAN-D4": -29.9, "ωB97M(2)": -31.3, "CCSD(T)": -30.4}}, "spread_across_methods_in_powers_of_ten": {"100 °C": 4.5, "200 °C": 3.5, "300 °C": 2.9, "400 °C": 2.4}, "°C_at_which_the_ceiling_on_the_forward_rate_reaches_0.01_per_s": {"ωB97M-V": "over 800", "PBE0-D3(BJ)": "over 800", "r²SCAN-D4": "over 800", "ωB97M(2)": "over 800", "CCSD(T)": "over 800"}, "°C_at_which_HCN → CN + H_alone_would_split_1%_of_10_Pa_of_its_reactant_at_equilibrium": {"ωB97M-V": "over 800", "PBE0-D3(BJ)": "over 800", "r²SCAN-D4": "over 800", "ωB97M(2)": "over 800", "CCSD(T)": "over 800"}}, "species": [{"species": "HCN", "spin_in_ωB97M-V": "singlet", "in_PBE0-D3(BJ)": {"bond_lengths_Å": {"C–H": [1.07], "C–N": [1.15]}, "dipole_moment_D": 3.04, "highest_filled_level_eV": -10.45, "orbital_gap_eV": 10.36, "zero_point_energy_kJ_per_mol": 43.2, "entropy_at_298_K_J_per_mol_K": 201, "atoms_Å": "C 0.000 0.000 0.000; H 0.441 0.814 -0.533; N -0.473 -0.873 0.571"}}, {"species": "CN", "spin_in_ωB97M-V": "doublet", "in_PBE0-D3(BJ)": {"bond_lengths_Å": {"C–N": [1.16]}, "atoms_Å": "C 0.000 0.000 0.000; N -1.148 -0.074 -0.150"}}, {"species": "H", "spin_in_ωB97M-V": "doublet"}], "relaxed_again_in_plane_waves": {"method": "From the same search, relaxed in rev-vdW-DF2 with the spin held, and with vibrations by finite differences. Its entropy is harmonic, at 1 bar, with softer modes raised to 50 cm⁻¹.", "species": [{"species": "HCN", "in_rev-vdW-DF2": {"spin": "singlet", "entropy_at_298_K_J_per_mol_K": 202, "wavenumbers_cm⁻¹_(imaginary_as_negative)": "716 717 2120 3349"}}]}, "notes_on_the_results": {"doubts": ["ωB97M-V's energy of HCN → CN + H is 26 kJ/mol above CCSD(T)'s 551 (both electronic), so the main value is unsure.", "CCSD(T) is unsure for CN, whose T1 diagnostic is 0.057."]}, "run_times": ["search over shapes, conformers and spins, with the learned potential OrbMol-v2, 2 runs (2 to 3 atoms): 9 to 13 s each on 4 vCPUs (AMD EPYC).", "rev-vdW-DF2 relaxations and vibrations in plane waves, in the DFT code (3 atoms): 138 s on 8 vCPUs (AMD EPYC).", "single points in four functionals in plane waves, in the DFT code, 4 runs (1 to 3 atoms): 60 to 90 s each on 8 vCPUs (AMD EPYC).", "PBE0-D3(BJ) relaxations and vibrations, in the DFT code, 3 runs (1 to 3 atoms): 3 to 21 s each on 4 vCPUs (AMD EPYC).", "single points in four functionals, with PBE0's charges and bond orders, in the DFT code, 3 runs (1 to 3 atoms): 4 to 14 s each on 4 vCPUs (AMD EPYC).", "survey of the ways to fall apart, with the learned potential OrbMol-v2 (3 atoms): 23 s on 4 vCPUs (AMD EPYC).", "CCSD(T) in a triple-zeta basis, and MP2 in a quadruple-zeta one, in the DFT code, 3 runs (1 to 3 atoms): 2 to 7 s each on 4 vCPUs (AMD EPYC)."]}